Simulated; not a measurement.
{"formula": "TlHCO2", "space_group": "Pnna", "property": "point defect", "of": {"defect": "Pb on Tl's site"}, "method": {"name": "r²SCAN supercell at one k-point, searched from several starting structures in PBEsol, relaxed in VASP, given its energies by single points in our DFT code, corrected for its size, and set against HSE06's band edges", "program": "VASP 6.6.1 for the supercells' structures, with our DFT code for their energies, our DFT code for the band edges and the permittivity, and pydefect 0.10.1 for the correction", "known_error": "Twenty donors' levels were 0.15 eV from measured ones on average, but the seven deeper than 0.1 eV were 0.4 off and the worst 1.4; formation energies were 0.5 eV off for Schottky and Frenkel pairs, nearly all in halides, and a like calculation of neutral oxygen vacancies was 0.8 eV off. All those tests but the oxygen vacancies' had VASP's energies for the supercells, and not our DFT code's. The cells weren't relaxed again in our DFT code, which would usually change the energies only slightly. A capture's relaxation and emission peak are more sensitive to that."}, "notes": ["Charges from +1 to −1 were calculated, in a supercell of 80 atoms whose images lie 11.6 Å apart. There, at one mean-value k-point, away from Γ, VASP relaxed twelve defect structures with PBEsol, and then, with r²SCAN, the best at each charge that the defect held. A relaxation stops, often at its first step in the second functional, once it is predicted to gain under 4 meV more in the first or 8 meV in the second, and that gain is counted. One that runs out of steps may have up to 50 meV left. The size correction (after Kumagai and Oba) uses a static permittivity of 7 to 23 by axis.", "Spin–orbit coupling is left out, and could move a level in the 6p shell of Pb by half an eV or more, though hardly one in its 6s shell.", "The remaining notes are on the crystal's structure and ground state.", "The gap in r²SCAN is typically 20 to 30% too narrow, by our tests.", "With spin–orbit coupling a gap in r²SCAN is usually too narrow, so it needn't be nearer the real one than the gap without."], "caution": "Some of these results are doubtful; see the notes after them.", "values": {"host_band_gap_eV": 4.41, "stable_charges": [1, 0, -1], "transition_levels": [{"charges": "+1/0", "above_valence_band_eV": 3.38, "below_conduction_band_eV": 1.03}, {"charges": "0/-1", "above_valence_band_eV": 3.57, "below_conduction_band_eV": 0.84}], "formation_energy_with_fermi_level_at_valence_band_top_eV": {"+1": -1.5, "0": 1.88, "-1": 5.45}, "formation_energy_with_fermi_level_in_mid_gap_eV": 0.71, "growth_for_these_energies": {"chemical_potentials_from_elements_at_0_K_eV": {"Pb": -0.86, "Tl": -0.38}, "in_equilibrium_with": ["the phases into which the crystal would decompose, in its place", "elemental C", "solid H₂O from the Materials Project", "solid Tl₂CO₃ from the Materials Project", "solid PbCO₃ from the Materials Project", "solid TlHCO₃ (structure by analogy)"]}, "unpaired_electrons": {"+1": 0, "0": 1, "-1": 0}, "capture_of_a_carrier": {"charge_before": 0, "captures": "hole", "zero_phonon_line_eV": 3.38, "relaxation_energy_eV": null, "mean_phonon_energy_meV": null, "huang_rhys_factor": null, "classical_barrier_to_nonradiative_capture_eV": null, "emission_peak_if_radiative_eV": null, "emission_width_at_300_K_eV": null}}, "structure": {"cell": {"a": 6.759, "b": 7.926, "c": 5.814}, "sites": [["Tl", "4c", 0.25, 0, 0.2364], ["H", "4d", 0.6659, 0.25, 0.25], ["C", "4d", 0.8296, 0.25, 0.25], ["O", "8e", 0.0842, 0.6702, 0.592]], "relaxed_in": "r²SCAN", "starting_structure": "a calculated one from the Materials Project"}, "ground_state": {"method": "r²SCAN", "program": "our DFT code", "energy_above_hull_meV_per_atom": 106, "magnetic_order": "none"}, "notes_on_the_results": {"notes": ["Aligned by the mean electrostatic potential, HSE06's valence-band top lies 0.42 eV below r²SCAN's, and its conduction-band bottom 0.26 eV above r²SCAN's, whose gap is 3.72 eV with the supercell's settings. These values leave out spin–orbit coupling, which narrows the ground state's gap by 0.26 eV. Unless it is said below, a deep level stays put while those edges move, so its depth changes by that edge's shift.", "The formation energies and levels are from single points in our DFT code with r²SCAN, at the same k-point, on the structures that VASP relaxed: the perfect cell's and the defect's at charges of +1, 0 and −1. The elements' energies are our DFT code's too, as the chemical potentials are. The structures, the spins, the orbitals that decide which states count and the relaxation that follows a capture are VASP's. So are r²SCAN's own gap and band edges above, and the energy by which the perfect crystal traps a carrier, which therefore compares only roughly with the energies here.", "At a charge of +1, it has 4 O at 2.34 to 2.52 Å, where Tl had 4 O at 2.59 to 2.76 Å. At a charge of 0, with one unpaired electron and 55% of the atoms' spin on one Pb, it has 4 O at 2.53 to 2.61 Å, where Tl had 4 O at 2.59 to 2.76 Å. At a charge of −1, it has 4 O at 2.57 to 2.64 Å, 1 H at 2.76 Å and 1 C at 2.94 Å, where Tl had 4 O at 2.59 to 2.76 Å (of which 2 O are now 4.08 to 4.15 Å away), and lies 1.5 Å off the site, and one O atom has moved 0.9 Å off its site.", "By these energies the crystal can't form from H₂ and O₂ at 1000 K and 1 bar (−0.71 eV for H and −1.10 eV for O), so, of the growths that its competing phases allow, the one that needs the least of those gases is taken, whether or not it is the best. These energies put the crystal 106 meV per atom above its competing phases of other formulas, so it is taken as level with them, which narrows the chemical potentials' range or fixes them.", "At a charge of 0 the defect can capture a hole from the valence-band top, which frees 3.38 eV. The energy that the atoms then give to phonons is too sensitive to the small forces that were left on the initial structure, so it isn't given, and nor is what follows from it. Any error in HSE06's gap passes into these energies. The hole is taken from its band's edge, though by this method it first traps itself in this crystal, by 0.57 eV, which would lower the zero-phonon line by as much.", "With the Fermi level less than 1.50 eV above the valence-band top its energy is below zero, so it would form until it had pushed the Fermi level back. No growth is in equilibrium with so unstable a crystal. Its own atoms' chemical potentials are on average 0.11 eV higher than those that are used, and one element's may be many times that, which would shift the formation energies, but not the levels.", "The charge 0 is stable by only 0.09 eV, which is within this method's error, so it may not be stable at all. Only the nearest neighbours are listed, so longer bonds may be left out. In such a compound of Tl, HSE06's gap may be too wide as well as too narrow, and the levels' depths err with it. The edges' error also passes into the formation energies of charged states, and of those with a shallow or localised carrier.", "The remaining notes are on the crystal's structure and ground state.", "The crystal's relaxation began in space group Pna2_1 with 20 atoms in the primitive cell, and ended within 0.03 Å of the higher symmetry of space group Pnna."]}, "run_times": {"this_property": ["Our DFT code, r²SCAN single point, 2 runs (20 atoms): 9 s (36 k-points) and 17 s (120 k-points) on 4 vCPUs (AMD EPYC).", "Our DFT code, HSE06 single point (20 atoms, 24 k-points): 33 s on 16 vCPUs (AMD EPYC).", "Our DFT code, r²SCAN single point with band energies (20 atoms, 64 k-points, bands at 4 k-points): 13 s on 4 vCPUs (AMD EPYC).", "Our DFT code, r²SCAN DFPT Γ-point phonons, permittivity and Born charges with their ground state (20 atoms, 36 k-points, further k-points of its own for the field's response): 43 s on 16 vCPUs (AMD EPYC).", "pydefect, finite-size charge corrections, 13 runs: 2 to 4 s each on 4 vCPUs (AMD EPYC), summing to 36 s.", "Our DFT code, r²SCAN single point, 4 runs (80 atoms, 1 k-point): from 15 s to 1.9 min (spin-polarised) on 4 vCPUs (Intel Xeon), summing to 4.0 min.", "Its runs, timed or not, include those on the perfect crystal, and any on an element, but not those behind its hull of competing phases."]}}